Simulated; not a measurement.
{"film": "organosilicate glass (SiCOH) with one methyl group to three Si", "gas": "NO", "method": "Plane-wave PAW DFT in VASP 6.6.1, at Γ, in fixed periodic cells with one neutral molecule or atom of the gas. The learned potential PET-MAD-S 1.6, with D3, proposed the sites and paths, and chose the optimiser's steps. It knows no spin, so it was shown N₂ in place of NO. The search can therefore miss places where NO takes an electron from the film or reacts with it. Any structure here was then relaxed on r²SCAN+rVV10's own forces, with a cutoff of 400 eV and VASP's standard PAW datasets for most non-metals. Those settings also gave the vibrations, and leave multiple bonds such as N₂'s about 1% too long. Energies are single points at those structures, with more accurate datasets and a cutoff of 600 eV, in r²SCAN+rVV10, rev-vdW-DF2, PBE0-D3(BJ) and r²SCAN. The last lacks long-range dispersion, and any of them may prefer another site or path than the first's. NO is held in its doublet, and DFT tried it both ways round at each proposed place. Energies have no zero-point or thermal term, unless they say so.", "cells": "The film is modelled by 5 periodic cells, with no surface, which were chosen from 12 for a low energy and a wide gap. Each was built from chosen groups, with no dangling bond, by Wooten, Winer and Weaire's bond switching on our own rough springs, at a chosen 1.72 g/cm³, so its chemistry is assumed, and a deposited film has more defects. The learned potential PET-MAD-S 1.6 then relaxed each, with or without a brief anneal, and kept whichever of 60 or more local disturbances lowered it, and r²SCAN+rVV10 relaxed it to zero stress. This case tried 5 of them, with their atoms relaxed again in VASP.", "check_against_measurements": "This case has no verdict of its own. r²SCAN+rVV10's medians, with zero-point energy, were compared with measurements by marks that were set beforehand. Plain, melt-quenched amorphous SiO₂ passes, against silica glass. For He, Ne, H₂, O₂, Ar and N₂ the barriers to diffusion are off by 0.11 eV (14%) on average, and the permeabilities, at 200 to 1,000 °C, by a factor of 5. With Kr too, the permeabilities' activation energies are off by 0.16 eV (19%). Ar's barriers are too high, and O₂'s and N₂'s too low. SiO₂ of ordinary density that was built by bond switching is too open: its permeabilities are about 30 times too high, and their activation energies just miss their mark of 25%. A looser set of four barriers to diffusion, whose real films may differ from these cells, is off by 44%, and misses its mark of 35%. He's in amorphous ZrSiO₄ is within 1%, and water's is too low by under 10% in SiO₂ and by about a quarter in porous SiCOH, but H₂'s in hydrogenated carbon is six times too high. Against membranes that probably have pores or defects, with no mark, the activation energies of He and H₂ in SiC:H are six to eight times too high, and in the most methylated SiCOH, He's is about 20% too high and CO₂'s a third of the measured one. So a deposited film may pass a gas far more easily than these cells do.", "known_errors": "These are of the barrier to permeation in r²SCAN+rVV10, with percentages of the values' mean size. A case's cells scatter by 0.42 eV (37%) on average, as a standard deviation, so a median of five is itself rough. In cells of 22 films, nearly all of light elements, eight k-points or single points in a second code (our DFT code) each moved it by under 0.01 eV (under 1%) on average. Relaxing at the final settings moved it by 0.02 eV (1%), mostly through one cell that fell by a fifth. In the learned potential, eight copies of the cell with one molecule lowered it by 0.04 eV (3%) on average, and by up to 0.12 eV, in the 20 that converged. A harder search from another seed gave the same value, to 0.03 eV, in 24 of 28 cells, a lower one in two, a higher one in one, and no path in one. ", "film_alone": {"atoms_in_a_cell": {"Si": 30, "C": 10, "O": 55, "H": 30}, "density_g_per_cm3": 1.81, "median_gap_at_Γ_eV": {"r²SCAN+rVV10": 6.2, "rev-vdW-DF2": 5.37, "PBE0-D3(BJ)": 8.0, "r²SCAN": 6.34}}, "definitions": "A cell's path is the lowest that was found on which the gas can go on without end, in any one direction, through the periodic film. A window is a narrow place between two voids, and a top is a maximum of the energy along a path. The barrier to permeation is the highest top's energy minus the free gas's, and is negative where the whole path lies below that. The barrier to diffusion is that top's energy minus the cell's lowest site's, for a gas that has come to equilibrium among the sites. The gas has to stay whole, with no new covalent bond, though it may bind to a metal's ion, and H₂O, NH₃, HF and H₂ to any cation. Nothing here includes pinholes, cracks, grain boundaries, pores wider than a cell or transport after a reaction, any of which can carry far more in a real film. The potential searched the windows, dropping any hop in which the gas reacts, and it alone shows that a path joins up. DFT converged those of its tops that could be the highest, and their rivals, and then relaxed to both sides of the highest. A ring is a loop of the film's bonds at that top. The gas is followed in straight lines from the top to the minima on both sides, and may cross the smallest ring well before or after the top, which counts only if that ring is still whole. A larger ring is also named if one was found around the gas at the top. A top's lowest vibration is taken for the one along the path, and is left out. The gas's vibrations are harmonic, with the film held. One whose force constant is negative or under 0.05 eV/Å² is listed as soft, and is raised to that wherever it's used. The film's strain energy is that of its atoms as they stand, with the gas taken away, minus the relaxed film's. Two of the film's atoms count as bonded up to 0.33 Å beyond their covalent radii's sum, but not a metal to a metal, Si or Ge, nor two cations that only share an edge. A bond is listed as broken or made only if their distance also changes by more than 0.5 Å.", "cells_with_a_value": 5, "doubts": ["Some of these results are doubtful; see the notes after them."], "median_barrier_to_permeation_eV": {"r²SCAN+rVV10": 0.25, "rev-vdW-DF2": 0.38, "PBE0-D3(BJ)": 0.41, "r²SCAN": 0.48}, "methods_with_dispersion_agree_on_that": {"on_the_sign": true, "spread_eV": 0.16, "as_a_percent_of_r²SCAN+rVV10's": 64}, "median_barrier_to_diffusion_eV": {"r²SCAN+rVV10": 0.56, "rev-vdW-DF2": 0.64, "PBE0-D3(BJ)": 0.64, "r²SCAN": 0.59}, "r²SCAN+rVV10's_medians_with_the_gas's_zero-point_energy_eV": {"permeation": 0.29, "diffusion": 0.57}, "rough_permeability": {"about": "By transition-state theory at each cell's highest top alone: (kT/h) × (q_top/q_gas) × exp(−E/kT) × L²/(3V) ÷ RT. E is the barrier to permeation with no zero-point energy, L the path's repeat and V the cell's volume. q_top is the partition function of the gas's vibrations there, less the lowest, and q_gas the free ideal gas's in a unit volume, both from the bottoms of their wells. Every method takes r²SCAN+rVV10's vibrations. For a dilute gas, the flux through a film is this times the difference in pressure, divided by the thickness. It leaves out other paths and tops, tunnelling, the film's own motion and any change in the film on heating. It's therefore uncertain by a power of ten at best, and by many where the barrier is high, the film is cold or the cells differ.", "median_log10_of_mol_per_m_s_Pa": {"25 °C": {"r²SCAN+rVV10": -20.0, "rev-vdW-DF2": -22.1, "PBE0-D3(BJ)": -22.7, "r²SCAN": -23.9}, "200 °C": {"r²SCAN+rVV10": -18.1, "rev-vdW-DF2": -19.4, "PBE0-D3(BJ)": -19.8, "r²SCAN": -20.6}, "400 °C": {"r²SCAN+rVV10": -17.1, "rev-vdW-DF2": -18.0, "PBE0-D3(BJ)": -18.3, "r²SCAN": -18.8}}, "r²SCAN+rVV10's_in_each_cell": {"25 °C": [-18.7, -14.3, -22.3, -20.0, -21.5], "200 °C": [-17.4, -14.2, -19.6, -18.1, -19.1], "400 °C": [-16.6, -14.1, -18.2, -17.1, -17.8]}}, "by_cell": {"cell 1": {"search": "The potential tried 74 windows and relaxed 47 hops among 73 sites, in 30,506 force calls. The path repeats after 12.1 Å. DFT was run at 2 of its 7 tops, and at 5 of rival paths. It found a dip beside the highest, and so searched on beyond that.", "highest_top": {"energy_above_the_free_gas_eV": {"r²SCAN+rVV10": 0.17, "rev-vdW-DF2": 0.25, "PBE0-D3(BJ)": 0.29, "r²SCAN": 0.38}, "r²SCAN+rVV10": {"it_is": "the highest of a few structures that were relaxed across the path, as no saddle converged near the proposed one", "zero-point_energy_above_the_free_gas's_eV": 0.04, "gas's_wavenumbers_per_cm": [100, 140, 190, 200, 1970], "gas's_bonds_Å": [1.166], "nearest_contacts_Å": "N···H 2.42, O···H 2.43, O···H 2.46, N···O 2.50, O···H 2.70, O···O 2.76", "gas's_Bader_charge": -0.03, "gas's_share_of_its_free_spin": 0.97, "from_its_centre_to_the_untouched_film's_nearest_atom_Å": 2.06, "film's_largest_move_Å": "H 0.86", "film's_strain_energy_eV": 0.17, "film's_bonds_changed": "none", "gas's_atoms_from_its_centre_Å": "N 0.14 0.37 0.48; O -0.12 -0.32 -0.42", "film's_atoms_within_4_Å_of_that_centre": "H 0.26 1.30 -2.19; O 2.53 -0.37 0.40; H -1.45 2.19 0.51; H -1.92 1.58 -1.09; O -2.48 -0.94 0.88; C -2.30 1.84 -0.10; O 1.11 -2.52 1.06; H -1.31 -2.12 -1.59; H -1.03 0.42 -3.04; Si 2.56 -1.82 1.13; Si -3.25 0.47 0.66; C -0.21 1.13 -3.16; Si 3.35 0.95 -0.06; O 2.69 2.24 0.67; Si -2.50 -2.52 0.49; H 0.23 1.78 3.16; C -2.22 -2.68 -1.32; O -1.37 -3.32 1.33; O 3.28 1.15 -1.67; H -1.54 1.90 3.05; Si 0.12 -3.46 1.94"}}, "barrier_to_diffusion_eV": {"r²SCAN+rVV10": 0.45, "rev-vdW-DF2": 0.5, "PBE0-D3(BJ)": 0.52, "r²SCAN": 0.47}, "the_step_across_that_top_in_r²SCAN+rVV10": {"gas's_move_Å": 0.7, "film's_largest_move_Å": 0.8}}, "cell 2": {"search": "The potential tried 72 windows and relaxed 39 hops among 58 sites, in 20,992 force calls. The path repeats after 12.1 Å. DFT was run at 4 of its 5 tops, and at 0 of rival paths.", "highest_top": {"energy_above_the_free_gas_eV": {"r²SCAN+rVV10": -0.04, "rev-vdW-DF2": 0.01, "PBE0-D3(BJ)": 0.0, "r²SCAN": 0.11}, "r²SCAN+rVV10": {"it_is": "the highest of a few structures that were relaxed across the path, as no saddle converged near the proposed one", "zero-point_energy_above_the_free_gas's_eV": 0.02, "gas's_wavenumbers_per_cm": [60, 70, 120, 130, 1990], "gas's_bonds_Å": [1.165], "nearest_contacts_Å": "O···H 2.44, N···H 2.67, O···H 2.77, O···H 2.83, N···H 2.85, N···H 2.97", "gas's_Bader_charge": -0.01, "gas's_share_of_its_free_spin": 0.99, "from_its_centre_to_the_untouched_film's_nearest_atom_Å": 1.8, "film's_largest_move_Å": "H 1.11", "film's_strain_energy_eV": 0.11, "film's_bonds_changed": "none", "gas's_atoms_from_its_centre_Å": "N 0.40 0.20 0.43; O -0.35 -0.18 -0.38", "film's_atoms_within_4_Å_of_that_centre": "H -1.03 -1.95 1.16; H -1.05 2.50 -0.22; H 2.07 0.97 -1.49; H 0.69 2.04 -1.80; H -0.97 -0.05 2.91; H -1.78 1.34 2.16; H 0.24 -2.03 2.39; C 1.56 1.56 -2.26; C -0.50 -2.61 1.84; H 0.87 -1.91 -2.55; H 1.20 0.86 -3.03; H -2.74 1.99 -0.12; C -2.05 2.68 -0.61; C -1.65 0.79 3.10; H -2.05 2.46 -1.68; H 3.37 0.99 1.39"}}, "barrier_to_diffusion_eV": {"r²SCAN+rVV10": 0.25, "rev-vdW-DF2": 0.28, "PBE0-D3(BJ)": 0.24, "r²SCAN": 0.22}, "the_step_across_that_top_in_r²SCAN+rVV10": {"gas's_move_Å": 4.1, "film's_largest_move_Å": 1.1, "smallest_ring_found_that_the_gas_passes_through": "our search found none, but can miss a large one"}}, "cell 3": {"search": "The potential tried 74 windows and relaxed 58 hops among 101 sites, in 40,596 force calls. The path repeats after 12.2 Å. DFT was run at 1 of its 4 tops, and at 8 of rival paths. It found a dip beside the highest, and so searched on beyond that.", "highest_top": {"energy_above_the_free_gas_eV": {"r²SCAN+rVV10": 0.38, "rev-vdW-DF2": 0.45, "PBE0-D3(BJ)": 0.48, "r²SCAN": 0.59}, "r²SCAN+rVV10": {"it_is": "the highest of a few structures that were relaxed across the path, as no saddle converged near the proposed one", "zero-point_energy_above_the_free_gas's_eV": 0.04, "gas's_wavenumbers_per_cm": [120, 150, 160, 200, 1960], "gas's_bonds_Å": [1.167], "nearest_contacts_Å": "O···H 2.21, O···H 2.28, N···O 2.50, N···H 2.63, N···H 2.66, O···H 2.72", "gas's_Bader_charge": -0.03, "gas's_share_of_its_free_spin": 0.97, "from_its_centre_to_the_untouched_film's_nearest_atom_Å": 1.24, "film's_largest_move_Å": "H 1.43", "film's_strain_energy_eV": 0.38, "film's_bonds_changed": "none", "gas's_atoms_from_its_centre_Å": "N 0.53 0.31 0.11; O -0.46 -0.27 -0.09", "film's_atoms_within_4_Å_of_that_centre": "H 0.23 -1.95 -1.35; H -1.33 1.11 -1.68; O -0.14 0.50 2.51; H 1.94 -1.59 -1.04; H 0.25 1.78 -2.10; C -0.82 2.00 -2.04; C 1.25 -2.15 -1.68; H -2.58 -1.14 1.38; Si -1.75 0.69 2.81; O 1.53 -1.56 2.81; Si 1.02 -0.14 3.42; O -2.26 1.97 1.96; C -2.67 -0.85 2.43; Si -1.21 3.47 -1.01; H 1.44 -3.21 -1.53; O -0.09 3.88 0.12; O -3.72 -0.80 -0.95; H -1.17 2.18 -3.06"}}, "barrier_to_diffusion_eV": {"r²SCAN+rVV10": 0.68, "rev-vdW-DF2": 0.71, "PBE0-D3(BJ)": 0.72, "r²SCAN": 0.69}, "the_step_across_that_top_in_r²SCAN+rVV10": {"gas's_move_Å": 3.4, "film's_largest_move_Å": 1.6, "smallest_ring_found_that_the_gas_passes_through": "Si₁₁O₁₁", "larger_ring_found_around_the_gas_at_the_top": "Si₁₂O₁₂", "top_above_the_minima_on_its_two_sides,_at_the_relaxations'_settings_eV": [0.01, 0.53]}}, "cell 4": {"search": "The potential tried 74 windows and relaxed 47 hops among 77 sites, in 34,433 force calls. The path repeats after 16.9 Å. DFT was run at 1 of its 7 tops, and at 4 of rival paths. It found a dip beside the highest, and so searched on beyond that.", "highest_top": {"energy_above_the_free_gas_eV": {"r²SCAN+rVV10": 0.25, "rev-vdW-DF2": 0.38, "PBE0-D3(BJ)": 0.41, "r²SCAN": 0.48}, "r²SCAN+rVV10": {"it_is": "the highest of a few structures that were relaxed across the path, as no saddle converged near the proposed one", "zero-point_energy_above_the_free_gas's_eV": 0.04, "gas's_wavenumbers_per_cm": [120, 160, 170, 200, 1970], "gas's_bonds_Å": [1.166], "nearest_contacts_Å": "N···H 2.18, O···H 2.54, N···H 2.61, O···H 2.70, O···O 2.87, O···O 2.89", "gas's_Bader_charge": -0.03, "gas's_share_of_its_free_spin": 0.97, "from_its_centre_to_the_untouched_film's_nearest_atom_Å": 1.66, "film's_largest_move_Å": "H 1.60", "film's_strain_energy_eV": 0.32, "film's_bonds_changed": "none", "gas's_atoms_from_its_centre_Å": "N -0.44 -0.10 -0.43; O 0.38 0.09 0.38", "film's_atoms_within_4_Å_of_that_centre": "H 0.55 0.01 -2.36; H -0.64 2.47 -0.03; H 1.96 0.73 -1.52; H 2.11 -1.61 -0.82; H -1.68 1.98 1.30; O -0.22 -2.68 1.17; C 1.54 0.47 -2.49; C -0.93 2.71 0.99; O -0.94 -0.73 2.81; H 0.85 -2.46 -1.73; O -2.58 -1.59 0.96; Si -1.43 -2.03 1.99; C 1.66 -2.59 -1.02; O 0.68 1.30 2.96; O -3.40 0.44 -0.50; Si 0.49 2.71 2.16; Si 1.09 -3.40 0.53; H 2.18 -0.31 -2.93; Si 0.08 0.05 3.76; Si -3.69 -1.10 -0.07; O 1.91 3.05 1.46"}}, "barrier_to_diffusion_eV": {"r²SCAN+rVV10": 0.56, "rev-vdW-DF2": 0.64, "PBE0-D3(BJ)": 0.65, "r²SCAN": 0.59}, "the_step_across_that_top_in_r²SCAN+rVV10": {"gas's_move_Å": 3.7, "film's_largest_move_Å": 1.9, "smallest_ring_found_that_the_gas_passes_through": "Si₈O₈"}}, "cell 5": {"search": "The potential tried 74 windows and relaxed 63 hops among 98 sites, in 46,985 force calls. The path repeats after 12.0 Å. DFT was run at 6 of its 10 tops, and at 1 of rival paths.", "highest_top": {"energy_above_the_free_gas_eV": {"r²SCAN+rVV10": 0.33, "rev-vdW-DF2": 0.57, "PBE0-D3(BJ)": 0.45, "r²SCAN": 0.57}, "r²SCAN+rVV10": {"zero-point_energy_above_the_free_gas's_eV": 0.04, "gas's_wavenumbers_per_cm": [120, 130, 160, 210, 1980], "gas's_bonds_Å": [1.166], "nearest_contacts_Å": "N···H 2.37, O···H 2.51, O···H 2.51, O···H 2.58, N···H 2.72, O···O 2.80", "gas's_Bader_charge": -0.03, "gas's_share_of_its_free_spin": 0.97, "from_its_centre_to_the_untouched_film's_nearest_atom_Å": 1.45, "film's_largest_move_Å": "H 1.09", "film's_strain_energy_eV": 0.41, "film's_bonds_changed": "none", "gas's_atoms_from_its_centre_Å": "N -0.34 -0.39 0.35; O 0.30 0.34 -0.31", "film's_atoms_within_4_Å_of_that_centre": "H 2.12 -1.27 0.33; H -0.16 1.76 1.80; H -1.00 2.38 0.37; H 0.86 -2.32 1.00; C -1.06 2.27 1.45; C 1.74 -2.29 0.37; O 0.02 0.29 -3.09; O -1.87 -1.27 -2.23; O 0.56 -2.15 -2.30; O -3.00 0.15 1.13; H -1.79 -2.69 0.39; H 2.91 0.10 -1.57; Si -0.51 -1.25 -3.09; Si -2.60 1.46 1.98; Si 1.49 -2.99 -1.30; O 2.85 2.10 0.75; O 2.19 0.86 3.01; H -1.06 3.28 1.89; H 2.51 -2.89 0.85; C -2.66 -2.69 1.05; O 0.96 2.70 -2.70; Si -3.73 -1.24 0.67"}}, "barrier_to_diffusion_eV": {"r²SCAN+rVV10": 0.62, "rev-vdW-DF2": 0.8, "PBE0-D3(BJ)": 0.64, "r²SCAN": 0.63}, "the_step_across_that_top_in_r²SCAN+rVV10": {"gas's_move_Å": 1.4, "film's_largest_move_Å": 0.8, "smallest_ring_found_that_the_gas_passes_through": "our search found none, but can miss a large one", "top_above_the_minima_on_its_two_sides,_at_the_relaxations'_settings_eV": [0.01, 0.05]}}}, "notes_on_the_results": {"doubts": ["Across cell 1's highest top the gas's centre moves only 0.7 Å, so there it only turns or shifts, and a lower path may avoid that.", "In r²SCAN+rVV10 the gas stops in a dip beside cell 4's highest top, and the top beyond that dip wasn't found, so the value is only a lower bound for that path.", "In cell 5, 1 of r²SCAN+rVV10's relaxations to a site didn't converge, so a lower site may have been missed."]}, "run_times": ["r²SCAN+rVV10 relaxation and vibrations of the free gas, in VASP (2 atoms): 623 s on 16 vCPUs (Intel Xeon).", "single points in r²SCAN+rVV10, then rev-vdW-DF2, then r²SCAN, then PBE0-D3(BJ), in VASP, 16 runs (2 to 127 atoms): 379 to 4,456 s each on 16 vCPUs (AMD EPYC, Intel Xeon).", "r²SCAN+rVV10 relaxation of the film alone, in VASP, 10 runs (125 atoms): 247 to 1,091 s each on 16 vCPUs (AMD EPYC, Intel Xeon).", "the search for sites and paths with the learned potential PET-MAD-S 1.6, 5 runs (127 atoms): 3,597 to 7,619 s each on 16 vCPUs (AMD EPYC).", "r²SCAN+rVV10 relaxation of the gas at a site, in VASP, 40 runs (127 atoms): 386 to 2,652 s each on 16 vCPUs (AMD EPYC, Intel Xeon).", "r²SCAN+rVV10 search for the saddle at a top, in VASP, 67 runs (127 atoms): 1,020 to 6,939 s each on 16 vCPUs (AMD EPYC, Intel Xeon).", "r²SCAN+rVV10 relaxations from both sides of the highest top, in VASP, 7 runs (127 atoms): 1,689 to 9,422 s each on 16 vCPUs (AMD EPYC).", "single points in r²SCAN+rVV10, in VASP, 10 runs (125 atoms): 238 to 532 s each on 16 vCPUs (AMD EPYC, Intel Xeon).", "r²SCAN+rVV10 vibrations of the gas in the held film, in VASP, 10 runs (127 atoms): 1,119 to 3,698 s each on 16 vCPUs (AMD EPYC, Intel Xeon)."]}